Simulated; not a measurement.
{"material": "amorphous Si₇₁B₂₂H₇ at 2.265 g/cm³", "family": "covalent amorphous films", "design": {"base": "Si", "second": "B", "second_percent": 22, "third": "H", "third_percent": 7, "fourth": null, "fourth_percent": 0, "packing": 98}, "nominal_atomic_percent": {"B": 22.0, "H": 7.0, "Si": 71.0}, "method": "One cell of this glass, which learned potentials quenched from the melt and DFT then relaxed. One cell's values scatter about the glass's. Springs hindered gas molecules from forming while it was hot, and where there is Si they also hinder any O from bonding to C or H. The density is an input. So fast a quench leaves far more dangling bonds than a real film has, and the composition may really crystallise or unmix. VASP then calculated the cells in r²SCAN+rVV10 at one k-point, without spin. A cell counts as relaxed if no force is over 0.15 eV/Å. A learned potential proposes how the ions follow a strain or a field, and directions in which it slides are pinned. That can leave one cell's modulus a fifth too high. The moduli are Voigt's averages, an upper bound. Neighbours are counted within 0.4 Å of the sum of their covalent radii but not across four-membered rings, and their means are over the atoms other than hydrogen. The mean bond length averages each kind of bond's median, and leaves out bonds to hydrogen. The formation energy is from the elements' crystals and molecules, whose runs had their own cutoff and k-meshes, with no correction. The electrons' responses are plain r²SCAN's. The spectrum is of independent electrons on a finer mesh, with the empty bands raised by HSE06's shift. The index is at 633 nm, from ε∞ in a finite field, with that spectrum's dispersion. A defect's absorption can pull a cell's index below √ε∞.", "check_against_measurements": {"summary": "Against measurements on deposited films, at their measured densities, this method's mean error, and its root-mean-square error in a change, were: Young's modulus 15% high and 31% (9 cases, and 4 with no value); index 31% high and 76% (10 cases, and 7 with no value); dielectric constant κ 4% low and 23% (13 cases, and 1 with no value). Over amorphous materials of all sorts, they were 1% high and 2% for 50 bond lengths, and 1% high and 13% for 53 coordination numbers. The index did no better than predicting no change. No formation energy or thermal conductivity was compared.", "properties": {"Young's modulus": {"bar": "missed, with an error in a change of 31%, against a bar of 22% and 143% for predicting no change", "least_change_taken_as_resolved": "37%"}, "dielectric constant κ": {"bar": "missed, with an error in a change of 23%, against a bar of 15% and 40% for predicting no change", "least_change_taken_as_resolved": "27%"}, "mean bond length": {"bar": "missed, with an error in a change of 2.7% among films, against a bar of 2% and 22% for predicting no change", "least_change_taken_as_resolved": "4%"}, "mean coordination number": {"bar": "missed, with an error in a change of 13% (15% among films), against a bar of 10% and 69% for predicting no change", "least_change_taken_as_resolved": "17%"}}, "failed": {"refractive index": "an error in a change of 76%, against a bar of 3.5% and 18% for predicting no change"}}, "atoms_in_the_cell": {"B": 23, "H": 7, "Si": 74}, "density_g_per_cm3": 2.265, "youngs_modulus_gpa": 127.997, "mean_coordination": 4.247, "mean_bond_length_angstrom": 2.211, "formation_energy_ev_per_atom": 0.3, "pressure_gpa": -1.718, "bulk_modulus_gpa": 79.242, "shear_modulus_gpa": 51.998, "failures": [], "structure_from_the_learned_potential": {"cubic_cell_side_angstrom": 11.961, "positions_angstrom": {"B": [[11.25, 9.233, 10.273], [9.945, 9.021, 11.603], [2.823, 4.743, 2.674], [11.106, 7.752, 9.227], [8.227, 6.978, 9.993], [8.517, 0.777, 11.387], [8.47, 11.104, 4.319], [9.0, 10.855, 2.731], [4.552, 10.839, 4.493], [5.188, 4.479, 6.457], [11.67, 6.523, 8.111], [1.347, 6.856, 7.521], [5.455, 0.766, 11.732], [1.209, 4.23, 2.617], [11.068, 7.675, 11.092], [0.695, 10.255, 10.199], [6.898, 11.839, 11.497], [7.394, 11.494, 3.057], [4.099, 5.649, 5.792], [9.543, 9.855, 10.064], [8.284, 8.752, 10.75], [6.716, 4.063, 5.833], [10.488, 9.235, 8.732]], "H": [[7.636, 3.76, 6.776], [10.812, 9.892, 7.795], [7.263, 4.812, 5.067], [5.397, 1.973, 8.813], [5.367, 3.977, 3.728], [9.886, 3.361, 11.069], [4.695, 3.718, 7.251]], "Si": [[10.174, 7.99, 5.354], [6.611, 9.866, 11.143], [1.815, 8.7, 6.722], [10.15, 6.09, 6.752], [10.38, 0.21, 0.386], [5.142, 2.378, 10.61], [1.999, 4.048, 9.239], [0.21, 0.224, 10.791], [5.344, 9.179, 1.012], [8.975, 7.203, 11.928], [8.232, 9.207, 5.05], [11.676, 4.653, 8.959], [10.276, 10.037, 1.433], [11.75, 5.397, 1.801], [7.948, 11.869, 1.208], [3.03, 3.218, 11.156], [10.243, 0.183, 4.023], [0.647, 6.971, 0.221], [11.317, 7.091, 3.501], [5.945, 10.099, 3.176], [4.533, 7.001, 0.631], [10.025, 3.15, 8.298], [9.53, 5.029, 2.765], [1.828, 8.392, 1.751], [2.772, 6.212, 8.831], [1.841, 3.077, 7.059], [1.817, 0.935, 3.857], [8.376, 4.804, 7.769], [0.867, 2.299, 2.219], [4.677, 9.535, 9.658], [0.055, 9.232, 2.892], [1.737, 10.333, 8.486], [9.003, 11.749, 9.697], [0.125, 9.422, 5.266], [0.109, 1.378, 6.974], [8.703, 2.971, 1.927], [4.884, 6.269, 7.786], [6.726, 4.068, 10.857], [3.268, 10.196, 1.054], [6.701, 2.119, 5.094], [2.701, 6.986, 11.045], [6.761, 7.904, 3.722], [7.576, 11.697, 7.825], [4.076, 3.805, 1.367], [4.559, 7.213, 4.547], [10.575, 1.629, 2.228], [3.567, 0.085, 11.456], [2.503, 9.327, 10.764], [10.396, 4.512, 4.97], [3.299, 6.724, 2.603], [0.246, 11.755, 5.211], [4.92, 0.637, 5.607], [7.761, 6.445, 1.996], [8.44, 0.727, 5.771], [4.916, 1.541, 1.632], [8.589, 2.792, 11.559], [10.179, 6.109, 10.071], [10.173, 2.392, 6.05], [7.284, 9.434, 7.192], [3.877, 9.229, 5.592], [5.986, 5.197, 0.828], [6.83, 5.726, 9.214], [10.886, 1.059, 9.006], [5.373, 0.599, 7.924], [5.131, 8.611, 7.519], [6.936, 1.637, 2.828], [2.036, 5.468, 6.194], [3.18, 2.179, 5.322], [1.747, 1.486, 0.085], [0.606, 5.156, 4.312], [3.595, 11.745, 2.898], [4.003, 4.164, 4.319], [8.694, 8.43, 8.724], [3.636, 11.554, 9.128]]}}, "structure_relaxed_by_dft": {"cubic_cell_side_angstrom": 11.961, "positions_angstrom": {"B": [[11.272, 9.238, 10.237], [9.939, 9.011, 11.552], [2.81, 4.784, 2.722], [11.163, 7.77, 9.183], [8.275, 6.897, 9.958], [8.534, 0.789, 11.407], [8.557, 11.133, 4.287], [8.879, 10.731, 2.659], [4.597, 10.819, 4.437], [5.189, 4.481, 6.454], [11.607, 6.461, 8.101], [1.347, 6.887, 7.562], [5.446, 0.699, 11.788], [1.224, 4.192, 2.666], [11.07, 7.648, 11.092], [0.704, 10.293, 10.196], [6.886, 11.838, 11.388], [7.384, 11.496, 3.022], [4.098, 5.677, 5.793], [9.555, 9.852, 10.028], [8.267, 8.748, 10.677], [6.737, 4.03, 5.889], [10.494, 9.235, 8.678]], "H": [[7.568, 3.56, 6.804], [10.805, 9.911, 7.745], [7.37, 4.701, 5.102], [5.579, 2.117, 8.153], [5.392, 3.993, 3.728], [9.892, 3.413, 11.101], [4.677, 3.775, 7.295]], "Si": [[10.136, 7.97, 5.373], [6.562, 9.868, 11.069], [1.823, 8.714, 6.722], [10.066, 6.086, 6.742], [10.345, 0.185, 0.458], [5.07, 2.489, 11.082], [2.069, 4.033, 9.235], [0.209, 0.241, 10.861], [5.315, 9.222, 0.956], [8.931, 7.26, 11.903], [8.229, 9.23, 5.068], [11.73, 4.593, 8.913], [10.234, 9.965, 1.422], [11.78, 5.333, 1.791], [7.8, 11.832, 1.126], [2.896, 3.309, 11.283], [10.293, 0.293, 4.193], [0.629, 6.973, 0.272], [11.23, 7.041, 3.5], [5.969, 10.017, 3.085], [4.532, 7.046, 0.619], [10.015, 3.129, 8.245], [9.543, 5.034, 2.773], [1.814, 8.41, 1.782], [2.765, 6.225, 8.868], [1.893, 3.088, 7.056], [1.819, 0.886, 3.929], [8.318, 4.752, 7.699], [0.857, 2.268, 2.336], [4.584, 9.62, 9.588], [0.004, 9.182, 2.91], [1.751, 10.425, 8.477], [9.016, 11.748, 9.696], [0.094, 9.42, 5.288], [0.16, 1.406, 7.04], [8.727, 2.965, 1.941], [4.868, 6.292, 7.806], [6.734, 4.096, 10.9], [3.236, 10.205, 1.022], [6.714, 2.105, 5.105], [2.671, 6.993, 11.075], [6.79, 7.895, 3.755], [7.568, 11.664, 7.85], [4.115, 3.84, 1.422], [4.572, 7.228, 4.542], [10.584, 1.612, 2.285], [3.56, 0.126, 11.41], [2.491, 9.328, 10.775], [10.383, 4.522, 4.971], [3.302, 6.767, 2.602], [0.281, 11.732, 5.343], [4.958, 0.573, 5.54], [7.783, 6.461, 2.028], [8.407, 0.697, 5.805], [4.904, 1.555, 1.703], [8.61, 2.806, 11.577], [10.252, 6.098, 9.952], [10.233, 2.354, 5.959], [7.275, 9.421, 7.204], [3.891, 9.232, 5.568], [5.997, 5.248, 0.854], [6.823, 5.677, 9.182], [10.896, 1.081, 9.058], [5.411, 0.665, 7.824], [5.115, 8.632, 7.502], [6.948, 1.63, 2.843], [2.021, 5.506, 6.192], [3.235, 2.162, 5.325], [1.73, 1.486, 0.185], [0.602, 5.149, 4.325], [3.576, 11.711, 2.895], [4.031, 4.16, 4.339], [8.728, 8.379, 8.67], [3.654, 11.705, 9.069]]}}, "run_times": ["melt and quenches on learned NEPs in LAMMPS, and an anneal on PET-MAD-S 1.6, 6 runs (103 to 104 atoms): 3,428 to 5,211 s each on 4 vCPUs (AMD EPYC).", "r²SCAN+rVV10 relaxation in VASP, 6 runs (103 to 104 atoms): 294 to 758 s each on 16 vCPUs (AMD EPYC, Intel Xeon).", "r²SCAN response to a field in VASP, 3 runs (103 to 104 atoms): 1,566 to 1,818 s each on 16 vCPUs (AMD EPYC).", "r²SCAN+rVV10 force constants in VASP, 3 runs (103 to 104 atoms): 551 to 918 s each on 16 vCPUs (AMD EPYC).", "r²SCAN+rVV10 elastic constants in VASP, 6 runs (103 to 104 atoms): 381 to 1,504 s each on 16 vCPUs (AMD EPYC, Intel Xeon).", "HSE06 levels in VASP, 4 runs (103 to 104 atoms): 56 to 80 s each on 16 vCPUs (AMD EPYC, Intel Xeon).", "r²SCAN optical spectrum in VASP, 4 runs (103 to 104 atoms): 278 to 513 s each on 16 vCPUs (AMD EPYC, Intel Xeon).", "r²SCAN response to a field in VASP, with no result: 49 s on 16 vCPUs (Intel Xeon)."]}